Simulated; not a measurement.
{"formula": "Y2SiAs", "space_group": "Cmcm", "property": "electric field gradients and quadrupole couplings", "method": {"name": "r²SCAN", "program": "dft", "known_error": "In our tests on 74 crystals, 83 quadrupole couplings of various elements lay typically 10% from the measured ones, and within 25% four times in five, though small ones can be far off."}, "notes": ["The gradients are for atoms at rest. Vzz is the tensor's principal value of largest size. A coupling is the size of eQVzz/h, for the isotope's tabulated quadrupole moment Q (Stone, IAEA, INDC(NDS)-0833, 2021). A site's number counts its element's sites in the structure's order."], "caution": "Some of these results are doubtful; see the notes after them.", "values": {"sites": {"Y1": {"Vzz_1e21_V_per_m2": -3.12, "asymmetry": 0.14}, "Y2": {"Vzz_1e21_V_per_m2": 3.78, "asymmetry": 0.08}, "Si": {"Vzz_1e21_V_per_m2": -4.01, "asymmetry": 0.22}, "As": {"Vzz_1e21_V_per_m2": -2.01, "asymmetry": 0.57, "Vzz_axis": "along b (towards a neighbouring Y)", "isotope": "75As", "quadrupole_coupling_size_MHz": 15.1, "highest_NQR_line_MHz": 7.97}}}, "structure": {"cell": {"a": 4.216, "b": 22.466, "c": 3.956}, "sites": [["Y", "4c", 0, 0.0641, 0.25], ["Y", "4c", 0, 0.3153, 0.25], ["Si", "4c", 0, 0.4634, 0.25], ["As", "4c", 0, 0.1877, 0.25]], "relaxed_in": "r²SCAN", "starting_structure": "a calculated one from the Alexandria database"}, "ground_state": {"method": "r²SCAN", "program": "dft", "energy_above_hull_meV_per_atom": 38, "magnetic_order": "none"}, "notes_on_the_results": {"notes": ["By Löwdin's projections, As's p orbital along the axis of Vzz holds 1.35 electrons, and the two across it 1.35 each on average. These counts move charge from anions to cations, so they compare only between sites with like neighbours, and to about 0.03 electron. In our tests an imbalance of under 0.2 electron followed the gradient poorly.", "At Y1, Y2 and Si, a coarser mesh of k-points may change the gradient by up to a quarter, or by 0.04 × 10²¹ V/m² where it is small."]}, "run_times": {"this_property": ["r²SCAN single point with electric field gradients, 2 runs (8 atoms): 9 s (990 k-points) and 14 s (2,080 k-points) on 16 vCPUs (AMD EPYC).", "r²SCAN single point (8 atoms, 528 k-points): 21 s on 4 vCPUs (AMD EPYC).", "Together these used 7.5 vCPU-minutes."]}}